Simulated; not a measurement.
{"formula": "C11H16BrClNOPt", "space_group": "P-1", "property": "relaxed structure and formation energy", "method": {"name": "r²SCAN+rVV10", "program": "dft", "known_error": "On molecular and organic crystals with hydrogen in our tests, none with a Hubbard U, it put 14 formation energies 0.1 eV per atom below their measured enthalpies, and made volumes 5% too small, on average. Its competing phases and elements may have used any of our builds. Put on one zero, their energies agreed within 0.13 meV per atom in nine of ten, but about one magnetic run in fifty ended in another state."}, "notes": ["The values with spin–orbit coupling rest on a further run, with no atom moved. All the others leave it out.", "The hull is built from a list of measured and predicted phases of these elements, in the same method. Most of those were relaxed by a learned potential and then loosely by DFT, which in a few left the potential's cell as it was.", "In our tests the cohesive energies of 22 transition metals missed by 0.4 eV per atom on average, and a compound carries its elements' errors in proportion.", "The formation energy leaves out zero-point energy, which matters with so much hydrogen.", "The cohesive energy is relative to free atoms, and not to free molecules.", "An organic compound can lie far above the hull and still keep, since its bonds change only over high barriers.", "The groups are judged by their atoms' distances, and leave out bonds to metals.", "A label such as H1 counts that element's sites, in the structure's order.", "Our list of phases has no other structure of this formula, so none was compared.", "In a crystal of molecules, the gap in r²SCAN+rVV10 was typically 35 to 45% narrower than by G₀W₀ in our tests.", "With spin–orbit coupling a gap in r²SCAN+rVV10 is usually too narrow, so it needn't be nearer the real one than the gap without."], "values": {"formation_energy_eV_per_atom": -0.157, "energy_above_hull_meV_per_atom": 197, "cohesive_energy_eV_per_atom": 4.49, "band_gap_eV": 2.6, "gap_is_direct": false, "least_direct_gap_eV": 2.64, "density_g_per_cm3": 2.51, "volume_Å3_per_atom": 10.11, "magnetic_order": "none", "formation_energy_with_spin_orbit_eV_per_atom": -0.154, "band_gap_with_spin_orbit_eV": 2.41, "least_direct_gap_with_spin_orbit_eV": 2.43, "covalent_groups_of_non_metals_per_formula_unit": {"C5H4BrN": 1, "C6H12O": 1}, "dimensions_of_bonding": 0, "is_polar": false, "nearest_neighbours_Å": {"H–C": 1.08, "N–C": 1.33, "C–O": 1.36, "C–Br": 1.89, "Pt–C": 2.01, "Pt–Cl": 2.37}, "neighbours": {"N": "2 C at 1.33 and 1.35 Å (117° apart) and 1 Pt at 2.16 Å", "H1, H2, H3, H4, H5, H6, H7, H8, H9, H10, H11, H12, H13, H14, H15 and H16": "1 C at 1.08 to 1.10 Å", "Pt": "2 C at 2.01 and 2.06 Å, 1 N at 2.16 Å, 1 Cl at 2.37 Å and 1 Pt at 2.58 Å [PtC₂NCl, flat, with angles of 84 to 174°]", "C1, C2 and C3": "1 H at 1.08 Å and 2 C at 1.38 to 1.39 Å (C–C–C 118 to 119°)", "C4": "1 H at 1.08 Å, 1 N at 1.35 Å and 1 C at 1.38 Å (N–C–C 123°)", "C5": "1 N at 1.33 Å, 1 C at 1.39 Å (N–C–C 124°) and 1 Br at 1.89 Å", "C6 and C8": "3 H at 1.09 Å and 1 C at 1.50 to 1.52 Å", "C7 and C9": "2 H at 1.09 to 1.10 Å (107° apart) and 2 C at 1.51 to 1.52 Å (C–C–C 111 to 113°)", "C10": "2 H at 1.09 and 1.10 Å (108° apart), 1 O at 1.44 Å and 1 C at 1.51 Å (O–C–C 107°)", "C11": "1 O at 1.36 Å, 1 C at 1.50 Å (O–C–C 107°) and 2 Pt at 2.01 and 2.06 Å", "O": "2 C at 1.36 and 1.44 Å (120° apart)", "Br": "1 C at 1.89 Å", "Cl": "1 Pt at 2.37 Å"}, "lowest_mixture_of_other_formulas": [{"formula": "CH4", "space_group": "I-43m", "share_of_atoms": 0.352, "formation_energy_eV_per_atom": -0.258, "structure_is_from": "the Materials Project"}, {"formula": "C", "share_of_atoms": 0.273}, {"formula": "NH4Br", "space_group": "P-43m", "share_of_atoms": 0.188, "formation_energy_eV_per_atom": -0.6, "structure_is_from": "the Materials Project"}, {"formula": "(H3O)Cl", "space_group": "R3m", "share_of_atoms": 0.156, "formation_energy_eV_per_atom": -0.969, "structure_is_from": "the Materials Project"}, {"formula": "Pt", "share_of_atoms": 0.031}], "energy_above_that_mixture_meV_per_atom": 197}, "structure": {"cell": {"a": 8.252, "b": 8.35, "c": 10.678, "alpha": 102.68, "beta": 92.36, "gamma": 114.28}, "sites": [["N", "2i", 0.2192, 0.0844, 0.343], ["H", "2i", 0.0439, 0.7091, 0.5598], ["H", "2i", 0.0679, 0.7101, 0.7966], ["H", "2i", 0.1027, 0.1556, 0.062], ["H", "2i", 0.1437, 0.1599, 0.5204], ["H", "2i", 0.1345, 0.517, 0.9196], ["H", "2i", 0.1524, 0.224, 0.8659], ["H", "2i", 0.1851, 0.4761, 0.0682], ["H", "2i", 0.2342, 0.5739, 0.5288], ["H", "2i", 0.2783, 0.4198, 0.721], ["H", "2i", 0.3068, 0.1225, 0.6783], ["H", "2i", 0.3387, 0.769, 0.6634], ["H", "2i", 0.3563, 0.6295, 1.0038], ["H", "2i", 0.3624, 0.3175, 0.9648], ["H", "2i", 0.4447, 0.623, 0.6119], ["H", "2i", 0.4903, 0.5284, 0.819], ["H", "2i", 0.4752, 0.7581, 0.2293], ["Pt", "2i", 0.3514, 0.9473, 0.4251], ["C", "2i", 0.0117, 0.2318, 0.2428], ["C", "2i", 0.0244, 0.2333, 0.3731], ["C", "2i", 0.1057, 0.1576, 0.1636], ["C", "2i", 0.1293, 0.1598, 0.4192], ["C", "2i", 0.207, 0.086, 0.2184], ["C", "2i", 0.2355, 0.5004, 0.9779], ["C", "2i", 0.2774, 0.3487, 0.9016], ["C", "2i", 0.3624, 0.6848, 0.5795], ["C", "2i", 0.3694, 0.399, 0.7861], ["C", "2i", 0.4224, 0.2563, 0.712], ["C", "2i", 0.4546, 0.7936, 0.4872], ["O", "2i", 0.4959, 0.3155, 0.6015], ["Br", "2i", 0.3343, 0.9844, 0.1095], ["Cl", "2i", 0.0947, 0.6796, 0.3138]], "relaxed_in": "r²SCAN+rVV10", "before_relaxation": {"source": "a measured one from the Crystallography Open Database", "space_group": "P-1", "cell": {"a": 8.368, "b": 8.452, "c": 10.835, "alpha": 103.28, "beta": 92.23, "gamma": 113.92}, "sites": [["N", "2i", 0.2245, 0.0824, 0.3449], ["H", "2i", 0.0291, 0.7165, 0.5706], ["H", "2i", 0.0451, 0.7176, 0.7895], ["H", "2i", 0.1155, 0.1558, 0.0799], ["H", "2i", 0.1388, 0.1584, 0.5075], ["H", "2i", 0.1451, 0.5083, 0.9156], ["H", "2i", 0.1685, 0.2316, 0.8654], ["H", "2i", 0.1785, 0.4603, 0.0459], ["H", "2i", 0.2597, 0.5794, 0.5292], ["H", "2i", 0.2835, 0.4098, 0.7224], ["H", "2i", 0.3197, 0.1367, 0.6816], ["H", "2i", 0.3212, 0.7613, 0.6415], ["H", "2i", 0.3376, 0.6064, 0.9991], ["H", "2i", 0.3578, 0.3246, 0.9535], ["H", "2i", 0.4434, 0.6556, 0.6216], ["H", "2i", 0.4716, 0.5119, 0.8123], ["H", "2i", 0.4872, 0.754, 0.234], ["Pt", "2i", 0.3538, 0.948, 0.4258], ["C", "2i", 0.0238, 0.2323, 0.2448], ["C", "2i", 0.0329, 0.2325, 0.374], ["C", "2i", 0.1176, 0.1573, 0.1679], ["C", "2i", 0.1331, 0.1576, 0.4196], ["C", "2i", 0.2148, 0.0845, 0.2226], ["C", "2i", 0.2304, 0.4933, 0.9709], ["C", "2i", 0.2774, 0.3449, 0.8961], ["C", "2i", 0.3616, 0.6886, 0.5779], ["C", "2i", 0.3665, 0.3952, 0.7817], ["C", "2i", 0.4224, 0.2556, 0.7102], ["C", "2i", 0.455, 0.7955, 0.4876], ["O", "2i", 0.4948, 0.3139, 0.6005], ["Br", "2i", 0.3415, 0.9835, 0.1154], ["Cl", "2i", 0.1024, 0.6834, 0.3179]]}}, "measured": ["Measured at 100 K: a = 8.368 Å, b = 8.452 Å, c = 10.835 Å, α = 103.28°, β = 92.23° and γ = 113.92° (Albrecht et al., Organometallics, 2007; COD 4073892). The relaxed volume is 4.0% smaller. In the measured cell, the relaxed fractional coordinates put every atom but H within 0.11 Å of its measured place, and every H within 0.28 Å. A measured place of H is often rough, above all where it was found with X-rays, which hardly see H and put it too near the atom that it is bonded to."], "notes_on_the_results": {"notes": ["DFT reaches this structure both by itself and after a learned potential has taken the relaxation's first steps. No distortion of lower symmetry was looked for, except any that an order of spins or orbitals brings, so the crystal may be unstable against one.", "The strongest bonds, judged by their lengths, form separate Pt₂C₂₂O₂N₂H₃₂Br₂Cl₂ groups, and the shortest contact between those is H–H at 2.17 Å. Between atoms other than H it is C–Cl at 3.41 Å.", "The formation energy is relative to N₂ molecules, H₂ molecules, fcc Pt, graphite, O₂ molecules, solid Br₂ and Cl₂ molecules.", "No moments survive from a start with parallel spins.", "The band gap is indirect, from the zone-boundary point k = (0.5, −0.5, 0.5) to the zone-boundary point k = (0, 0.5, −0.5). The least direct gap lies at the zone-boundary point k = (0.5, −0.5, 0.5). Here k is in the reciprocal axes of the conventional cell."]}, "run_times": {"relaxation_and_ground_state": ["The learned potential PET-MAD, first guess at the structure, which DFT may not use (64 atoms): 57 s on 4 vCPUs (AMD EPYC).", "r²SCAN+rVV10 single point, 3 runs (64 atoms): from 14 s to 15 s (both of those: 18 k-points, spin-polarised) on 16 vCPUs, summing to 43 s.", "r²SCAN+rVV10 relaxation, 3 runs (64 atoms): from 18 s (60 k-points, 2 steps) to 35 s (18 k-points, 13 steps) on 16 vCPUs (AMD EPYC), summing to 72 s.", "r²SCAN+rVV10 single point with band energies, 3 runs (64 atoms, 18 k-points): from 17 s (bands at 46 k-points) to 25 s (bands at 98 k-points) on 16 vCPUs, summing to 60 s.", "r²SCAN+rVV10+SOC single point with band energies, 2 runs (64 atoms, 12 k-points): 23 s (bands at 12 k-points) and 26 s (with a search for the band edges over many further k-points) on 16 vCPUs (AMD EPYC).", "Together these used 64 vCPU-minutes."]}}